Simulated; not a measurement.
{"formula": "Ge3(PO4)F3", "space_group": "R3", "property": "surface energy and band edges", "of": {"face": "(3 -1 -2 1)", "terminations": ["Ge, with O at 0.33 Å and F at 0.79 Å beneath it as cut", "O, with O at 0.31 Å, Ge at 0.68 Å and Ge at 0.85 Å beneath it as cut"]}, "method": {"name": "r²SCAN on a slab", "program": "dft"}, "notes": ["The slab's two sides differ, so its energy and stress are their means, and any pair of numbers is in the order of the terminations.", "The slab is bare and stoichiometric. A learned potential (PET-OMat) chose its cut.", "The remaining notes are on the crystal's structure and ground state.", "The gap in r²SCAN is typically 20 to 30% too narrow, by our tests."], "caution": "Some of these results are doubtful; see the notes after them.", "structure": {"cell": {"a": 11.607, "c": 4.557}, "sites": [["Ge", "9b", 0.1005, 0.5391, 0], ["P", "3a", 0, 0, 0.8659], ["O", "3a", 0, 0, 0.529], ["O", "9b", 0.0938, 0.9507, 0.9725], ["F", "9b", 0.1299, 0.3965, 0.0701]], "relaxed_in": "r²SCAN", "starting_structure": "a calculated one from the Open Quantum Materials Database", "slab": {"atoms": 66, "thickness_A": 17.5, "surface_cell": {"a": 6.87, "b": 9.05, "gamma": 102.3}}}, "values": {"mean_surface_energy_J_per_m2": null, "ionisation_energy_eV": null, "electron_affinity_eV": null}, "ground_state": {"method": "r²SCAN", "program": "dft", "energy_above_hull_meV_per_atom": 24, "magnetic_order": "none"}, "notes_on_the_results": {"notes": ["As cut, the slab has an electric field inside, from a polar cut or from charge that passes between its sides, and it wasn't relaxed. Another termination of this face needn't have one. Such a field tilts a slab's levels, and makes its energy depend on its thickness. So its figures are unreliable, and none is given as a value.", "The cut breaks 1.6 Ge–F (2.14 Å) and 1.6 Ge–O (1.88 Å) bonds per nm², besides 3.3 Ge–O (2.51 Å) contacts, for the two new faces together.", "The remaining notes are on the crystal's structure and ground state.", "The crystal's relaxation moved far from the starting structure."], "on_the_method": {"known_error": "None applies, since it gives no value."}}, "run_times": {"this_property": ["The learned potential PET-OMat, first guess at the structure, which DFT may not use (11 atoms): 12 s on 4 vCPUs (AMD EPYC).", "The learned potential PET-OMat, screening and relaxations of candidate slabs, 4 runs (at most 128 atoms): from 2.8 min (1 face) to 7.6 min (13 faces) on 16 vCPUs, summing to 17 min.", "r²SCAN single point, 12 runs: from 17 s (33 atoms, 15 k-points, cell with vacuum) to 4.8 min (66 atoms, 48 k-points, cell with vacuum) on 16 vCPUs, summing to 15 min.", "r²SCAN single point, 6 runs: from 18 s (11 atoms, 81 k-points) to 39 s (22 atoms, 15 k-points, cell with vacuum) on 4 vCPUs (Intel Xeon), summing to 2.4 min.", "r²SCAN relaxation in a fixed cell, 6 runs (cell with vacuum): from 33 s (22 atoms, 12 k-points, 8 steps) to 3.7 min (66 atoms, 8 k-points, 16 steps) on 16 vCPUs (Intel Xeon), summing to 12 min.", "r²SCAN single point with band energies, 3 runs (cell with vacuum): from 89 s (33 atoms, 15 k-points, bands at 29 k-points) to 4.0 min (66 atoms, 10 k-points, bands at 22 k-points) on 16 vCPUs (Intel Xeon), summing to 8.7 min.", "r²SCAN single point with band energies, 2 runs (11 atoms, bands at 1 k-point): 14 s (32 k-points) and 15 s (54 k-points) on 4 vCPUs (Intel Xeon).", "HSE06 single point with band energies (11 atoms, 32 k-points, bands at 2 k-points): 15 s on 16 vCPUs (AMD EPYC).", "HSE06 single point, 2 runs (6 k-points, cell with vacuum): 50 s (22 atoms) and 85 s (44 atoms) on 16 vCPUs (Intel Xeon).", "Together these used 15 vCPU-hours.", "These runs were for 4 cuts of its faces together."]}}